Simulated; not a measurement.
{"formula": "CrO3", "space_group": "Ama2", "property": "point defect", "of": {"defect": "As on Cr's site"}, "method": {"name": "r²SCAN+rVV10 supercell at one k-point, searched from several starting structures in PBEsol, relaxed in VASP, given its energies by single points in our DFT code, corrected for its size, and set against HSE06's band edges", "program": "VASP 6.6.1 for the supercells' structures, with our DFT code for their energies, our DFT code for the band edges and the permittivity, and pydefect 0.10.1 for the correction", "known_error": "Twenty-four acceptors' levels were 0.26 eV from measured ones on average, and mostly too deep; formation energies were 0.5 eV off for Schottky and Frenkel pairs, nearly all in halides, and a like calculation of neutral oxygen vacancies was 0.8 eV off. All those tests but the oxygen vacancies' had VASP's energies for the supercells, and not our DFT code's. The cells weren't relaxed again in our DFT code, which would usually change the energies only slightly. A capture's relaxation and emission peak are more sensitive to that."}, "notes": ["Charges from +3 to −1 were calculated, in a supercell of 64 atoms whose images lie 10.0 Å apart. There, at one mean-value k-point, away from Γ, VASP relaxed 16 defect structures with PBEsol, and then, with r²SCAN+rVV10, the best at each charge that the defect held. A relaxation stops, often at its first step in the second functional, once it is predicted to gain under 4 meV more in the first or 8 meV in the second, and that gain is counted. One that runs out of steps may have up to 50 meV left. The size correction (after Kumagai and Oba) uses a static permittivity of 3.9 to 11.0 by axis.", "This As has no valence electron left to give once the defect's charge is −1, so at +1 the further holes are on the host's atoms. Only the nearest neighbours are listed, so longer bonds may be left out. In such a compound of Cr, HSE06's gap may be too wide as well as too narrow, and the levels' depths err with it. The edges' error also passes into the formation energies of charged states, and of those with a shallow or localised carrier.", "The remaining notes are on the crystal's structure and ground state.", "The gap in r²SCAN+rVV10 is typically 20 to 30% too narrow, by our tests."], "caution": "Some of these results are doubtful; see the notes after them.", "structure": {"cell": {"a": 5.684, "b": 8.253, "c": 4.683}, "sites": [["Cr", "4b", 0.25, 0.1033, 0], ["O", "4a", 0, 0, 0.1158], ["O", "4b", 0.25, 0.1192, 0.6679], ["O", "4b", 0.25, 0.2778, 0.1313]], "relaxed_in": "r²SCAN+rVV10", "starting_structure": "a calculated one from the Materials Project"}, "values": {"host_band_gap_eV": 3.41, "stable_charges": null, "transition_levels": [{"charges": "+1/0", "above_valence_band_eV": null, "below_conduction_band_eV": null}, {"charges": "0/-1", "above_valence_band_eV": 2.05, "below_conduction_band_eV": 1.36}], "formation_energy_with_fermi_level_at_valence_band_top_eV": {"+1": null, "0": 1.85, "-1": 3.9}, "formation_energy_with_fermi_level_in_mid_gap_eV": null, "growth_for_these_energies": {"chemical_potentials_from_elements_at_0_K_eV": {"As": -4.55, "Cr": -6.75}, "in_equilibrium_with": ["the phases into which the crystal would decompose, in its place", "solid Cr₅O₁₂ from the Materials Project", "solid Cr₂AsO₆ from our own calculations"]}, "unpaired_electrons": {"+1": null, "0": 1, "-1": 0}, "capture_of_a_carrier": {"charge_before": -1, "captures": "hole", "zero_phonon_line_eV": 2.05, "relaxation_energy_eV": null, "mean_phonon_energy_meV": null, "huang_rhys_factor": null, "classical_barrier_to_nonradiative_capture_eV": null, "emission_peak_if_radiative_eV": null, "emission_width_at_300_K_eV": null}}, "ground_state": {"method": "r²SCAN+rVV10", "program": "our DFT code", "energy_above_hull_meV_per_atom": 43, "magnetic_order": "none"}, "notes_on_the_results": {"notes": ["Aligned by the mean electrostatic potential, HSE06's valence-band top lies 0.73 eV below r²SCAN+rVV10's, and its conduction-band bottom 0.46 eV above r²SCAN+rVV10's, whose gap is 2.22 eV with the supercell's settings. Unless it is said below, a deep level stays put while those edges move, so its depth changes by that edge's shift.", "The formation energies and levels are from single points in our DFT code with r²SCAN+rVV10, at the same k-point, on the structures that VASP relaxed: the perfect cell's and the defect's at charges of +3, +2, +1, 0 and −1. The elements' energies are our DFT code's too, as the chemical potentials are. The structures, the spins, the orbitals that decide which states count and the relaxation that follows a capture are VASP's. So are r²SCAN's own gap and band edges above, and the energy by which the perfect crystal traps a carrier, which therefore compares only roughly with the energies here.", "At a charge of −1, it has 4 O at 1.64 to 1.82 Å, where Cr had 4 O at 1.56 to 1.74 Å. At a charge of 0, with one unpaired electron and 88% of the atoms' spin on two O, it has 4 O at 1.67 to 1.74 Å, where Cr had 4 O at 1.56 to 1.74 Å. At a charge of +1, it has 4 O at 1.61 to 1.87 Å, where Cr had 4 O at 1.56 to 1.74 Å, and lies 0.3 Å off the site, and one O atom has moved 1.4 Å off its site, and two O have formed a bond of 1.40 Å. At a charge of +2, with one unpaired electron and 69% of the atoms' spin on one O, it has 4 O at 1.66 to 1.84 Å, where Cr had 4 O at 1.56 to 1.74 Å (of which 1 O is now 2.47 Å away), and lies 1.1 Å off the site, and one O atom has moved 1.0 Å towards the defect's site, and two O have formed a bond of 1.33 Å.", "By these energies the crystal can't form from O₂ at 1000 K and 1 bar (−1.10 eV for O), so, of the growths that its competing phases allow, the one that needs the least of that gas is taken, whether or not it is the best. These energies put the crystal 28 meV per atom above its competing phases of other formulas, which is within the functional's error, so it is taken as level with them, which narrows the chemical potentials' range or fixes them.", "At a charge of −1 the defect can capture a hole from the valence-band top, which frees 2.05 eV. The energy that the atoms then give to phonons is uncertain, since before they move the captured carrier may lie partly in a band, so it isn't given, and nor is what follows from it. Any error in HSE06's gap passes into these energies. The hole is taken from its band's edge, though by this method it first traps itself in this crystal, by perhaps 0.24 eV, which would lower the zero-phonon line by as much.", "Where this defect's charge is +3, +2 or +1, an atom has left its site, or a carrier lies some way off, so the defect has no clear centre. The size correction's point charge is then put at whichever of several places, among the defect's parts, makes the correction largest. One point charge describes so extended a defect only roughly, so those energies and their levels are less sure.", "At a charge of +2 the last hole lies on the host, is repelled by the defect, and is bound by less than the valence-band top moves from r²SCAN to HSE06, so that charge isn't counted. Whether a charge more positive than +1 is stable isn't known, since that turns on an energy that this method can't give.", "With two or more holes, this defect may have a lower structure than the search found, since two O atoms can then bond, and not every pair was tried. So the values that this is likeliest to change aren't given, and the others are for the structures that were found.", "At one or more charges, the potentials at the distant atoms, on which the correction for the supercell's size is aligned, disagree among themselves. So that correction is unusually uncertain there, and the values that it's likeliest to spoil aren't given."]}, "run_times": {"this_property": ["Our DFT code, r²SCAN single point, 2 runs (8 atoms): 6 s (90 k-points) and 12 s (384 k-points) on 4 vCPUs (AMD EPYC).", "Our DFT code, r²SCAN single point with band energies, 3 runs (8 atoms, 90 k-points): from 8 s (bands at 34 k-points) to 14 s (bands at 103 k-points) on 4 vCPUs (AMD EPYC), summing to 33 s.", "Our DFT code, HSE06 single point with band energies (8 atoms, 90 k-points, bands at 2 k-points): 33 s on 16 vCPUs (AMD EPYC).", "Our DFT code, r²SCAN single point with band energies (8 atoms, 180 k-points, bands at 4 k-points): 7 s on 4 vCPUs (AMD EPYC).", "Our DFT code, r²SCAN DFPT Γ-point phonons, permittivity and Born charges with their ground state (8 atoms, 144 k-points, further k-points of its own for the field's response): 13 s on 16 vCPUs (AMD EPYC).", "pydefect, finite-size charge corrections, 18 runs: 2 to 3 s each on 4 vCPUs (AMD EPYC), summing to 45 s.", "Our DFT code, r²SCAN+rVV10 single point, 6 runs (64 atoms, 1 k-point): from 21 s (charged cell) to 41 s (spin-polarised) on 4 vCPUs (Intel Xeon), summing to 2.9 min.", "Our DFT code, r²SCAN+rVV10 single point with band energies (8 atoms, 180 k-points, bands at 4 k-points): 11 s on 4 vCPUs (Intel Xeon).", "Its runs, timed or not, include those on the perfect crystal, and any on an element, but not those behind its hull of competing phases."]}}